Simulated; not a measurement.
{"formula": "LaFe2Ga2C", "space_group": "P4/mmm", "property": "altermagnetism and spin splitting", "method": {"name": "r²SCAN", "program": "dft", "known_error": "Its classing of a given order agreed with a second analysis for all 137 antiferromagnets in our tests, so it is as sure as the calculated order and structure."}, "notes": ["The remaining notes are on the crystal's structure and ground state.", "r²SCAN puts the magnetic metals Cr, Fe and Co too low in energy beside many of their compounds, so one that has been made can seem unstable, most of all where that element is among its competing phases.", "r²SCAN can give a metal moments that are too large, or that the real one lacks, and can choose the wrong order."], "values": {"is_altermagnet": false, "largest_spin_moment_within_a_sphere_μB": 2.11, "best_other_order_less_best_altermagnet_meV_per_magnetic_atom": -69}, "structure": {"cell": {"a": 4.028, "c": 5.648}, "sites": [["La", "1a", 0, 0, 0], ["Fe", "2e", 0, 0.5, 0.5], ["Ga", "2h", 0.5, 0.5, 0.2384], ["C", "1b", 0, 0, 0.5]], "relaxed_in": "r²SCAN", "starting_structure": "a calculated one from the Alexandria database"}, "ground_state": {"method": "r²SCAN", "program": "dft", "energy_above_hull_meV_per_atom": 174, "magnetic_order": "antiferromagnetic"}, "notes_on_the_results": {"notes": ["In the calculated order, spins are parallel out to 4.03 Å, and opposed in all of the Fe–Fe pairs at 5.65 Å and in none at 5.70 Å. The real crystal's pattern can be another.", "It isn't an altermagnet, since a translation takes one spin's atoms to the other's, which makes the two spins' bands the same at every k-point. Of the orders that were searched, the best altermagnet lies 69 meV per Fe higher. That compares the best order of each sort on the structure and k-points of the search's rougher runs, and so leaves out what each gains by relaxing."]}}